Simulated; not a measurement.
{"formula": "C13H15NO2", "space_group": "P-1", "property": "relaxed structure and formation energy", "method": {"name": "r²SCAN+rVV10", "program": "dft", "known_error": "On molecular and organic crystals with hydrogen in our tests, none with a Hubbard U, it put 14 formation energies 0.1 eV per atom below their measured enthalpies, and made volumes 5% too small, on average. Its competing phases and elements may have used any of our builds. Put on one zero, their energies agreed within 0.13 meV per atom in nine of ten, but about one magnetic run in fifty ended in another state."}, "notes": ["The hull is built from a list of measured and predicted phases of these elements, in the same method. Most of those were relaxed by a learned potential and then loosely by DFT, which in a few left the potential's cell as it was.", "The formation energy leaves out zero-point energy, which matters with so much hydrogen.", "The cohesive energy is relative to free atoms, and not to free molecules.", "An organic compound can lie far above the hull and still keep, since its bonds change only over high barriers.", "The groups are judged by their atoms' distances, and leave out bonds to metals.", "A label such as C1 counts that element's sites, in the structure's order.", "The formation energy is relative to graphite, H₂ molecules, O₂ molecules and N₂ molecules.", "Our list of phases has no other structure of this formula, so none was compared.", "In a crystal of molecules, the gap in r²SCAN+rVV10 was typically 35 to 45% narrower than by G₀W₀ in our tests."], "values": {"formation_energy_eV_per_atom": -0.114, "energy_above_hull_meV_per_atom": 225, "cohesive_energy_eV_per_atom": 4.82, "band_gap_eV": 3.2, "gap_is_direct": false, "least_direct_gap_eV": 3.22, "density_g_per_cm3": 1.37, "volume_Å3_per_atom": 8.49, "magnetic_order": "none", "covalent_groups_of_non_metals_per_formula_unit": {"C13H15NO2": 1}, "dimensions_of_bonding": 0, "is_polar": false, "nearest_neighbours_Å": {"H–O": 1.0, "C–H": 1.08, "C–N": 1.29, "C–C": 1.35, "C–O": 1.36}, "neighbours": {"C1, C2, C3, C11 and C12": "1 H at 1.08 to 1.09 Å and 2 C at 1.35 to 1.49 Å (C–C–C 119 to 125°)", "C4, C6 and C7": "2 H at 1.09 to 1.10 Å (105 to 107° apart) and 2 C at 1.49 to 1.52 Å (C–C–C 111 to 112°)", "C5 and C8": "3 C at 1.35 to 1.48 Å", "C9": "1 N at 1.29 Å and 2 C at 1.46 and 1.50 Å", "C10": "1 O at 1.36 Å and 2 C at 1.39 and 1.40 Å", "C13": "3 H (2 at 1.09 and 1 at 1.10 Å) and 1 O at 1.42 Å", "H1, H2, H3, H4, H5, H6, H7, H8, H9, H10, H11, H12, H13 and H15": "1 C at 1.08 to 1.10 Å", "H14": "1 O at 1.00 Å, facing 1 N at 1.77 Å (O–H···N 155°)", "O1": "2 C at 1.36 and 1.42 Å (117° apart)", "O2": "1 H at 1.00 Å and 1 N at 1.39 Å", "N": "1 C at 1.29 Å and 1 O at 1.39 Å (C–N–O 114°)"}, "lowest_mixture_of_other_formulas": [{"formula": "C", "share_of_atoms": 0.355}, {"formula": "CH4", "space_group": "I-43m", "share_of_atoms": 0.323, "formation_energy_eV_per_atom": -0.258, "structure_is_from": "the Materials Project"}, {"formula": "NH3·H2O", "space_group": "Pbca", "share_of_atoms": 0.226, "formation_energy_eV_per_atom": -0.675}, {"formula": "H2O", "space_group": "R-3", "share_of_atoms": 0.097, "formation_energy_eV_per_atom": -1.067, "structure_is_from": "the Materials Project"}], "energy_above_that_mixture_meV_per_atom": 225}, "structure": {"cell": {"a": 6.451, "b": 8.774, "c": 9.838, "alpha": 72.44, "beta": 86.11, "gamma": 82.56}, "sites": [["C", "2i", -0.0033, 0.1431, 0.1639], ["C", "2i", 0.083, 0.7219, 0.1511], ["C", "2i", 0.053, 0.038, 0.2955], ["C", "2i", 0.0887, 0.4484, 0.328], ["C", "2i", 0.082, 0.3024, 0.9141], ["C", "2i", 0.1445, 0.5389, 0.6957], ["C", "2i", 0.1662, 0.6132, 0.2891], ["C", "2i", 0.1465, 0.1904, 0.0542], ["C", "2i", 0.1974, 0.44, 0.8448], ["C", "2i", 0.262, 0.9759, 0.3206], ["C", "2i", 0.3543, 0.1261, 0.0813], ["C", "2i", 0.4136, 0.0191, 0.2124], ["C", "2i", 0.4883, 0.1987, 0.5199], ["H", "2i", 0.0628, 0.995, 0.6189], ["H", "2i", 0.122, 0.6713, 0.3731], ["H", "2i", 0.1207, 0.3809, 0.4391], ["H", "2i", 0.1654, 0.8066, 0.8535], ["H", "2i", 0.1588, 0.8297, 0.1014], ["H", "2i", 0.1727, 0.3787, 0.2619], ["H", "2i", 0.1941, 0.6579, 0.674], ["H", "2i", 0.2344, 0.4823, 0.6211], ["H", "2i", 0.3376, 0.6012, 0.2824], ["H", "2i", 0.3798, 0.1086, 0.5341], ["H", "2i", 0.4235, 0.0287, 0.7718], ["H", "2i", 0.4397, 0.272, 0.5915], ["H", "2i", 0.4735, 0.159, -0.0019], ["H", "2i", 0.4563, 0.3992, 0.0849], ["H", "2i", 0.4886, 0.2741, 0.4096], ["O", "2i", 0.3028, 0.875, 0.4536], ["O", "2i", 0.4449, 0.5998, 0.842], ["N", "2i", 0.3406, 0.4689, 0.9159]], "relaxed_in": "r²SCAN+rVV10", "before_relaxation": {"source": "a measured one from the Crystallography Open Database", "space_group": "P-1", "cell": {"a": 6.493, "b": 9.195, "c": 10.225, "alpha": 70.6, "beta": 85.8, "gamma": 83.49}, "sites": [["C", "2i", 0.0131, 0.1466, 0.1679], ["C", "2i", 0.0654, 0.733, 0.1426], ["C", "2i", 0.0688, 0.0444, 0.2959], ["C", "2i", 0.0803, 0.4681, 0.3185], ["C", "2i", 0.0932, 0.2957, 0.9194], ["C", "2i", 0.1501, 0.5278, 0.7023], ["C", "2i", 0.1506, 0.6291, 0.278], ["C", "2i", 0.1591, 0.1888, 0.058], ["C", "2i", 0.2038, 0.4342, 0.8491], ["C", "2i", 0.2731, 0.9806, 0.3177], ["C", "2i", 0.3626, 0.1246, 0.0822], ["C", "2i", 0.4209, 0.0203, 0.2102], ["C", "2i", 0.4833, 0.1934, 0.5251], ["H", "2i", 0.034, 0.9858, 0.6255], ["H", "2i", 0.102, 0.6804, 0.3471], ["H", "2i", 0.113, 0.4092, 0.4158], ["H", "2i", 0.127, 0.8081, 0.8467], ["H", "2i", 0.13, 0.8288, 0.0965], ["H", "2i", 0.155, 0.4102, 0.2593], ["H", "2i", 0.19, 0.6312, 0.6805], ["H", "2i", 0.237, 0.4783, 0.6395], ["H", "2i", 0.307, 0.627, 0.2719], ["H", "2i", 0.379, 0.1203, 0.5434], ["H", "2i", 0.44, 0.0231, 0.7782], ["H", "2i", 0.447, 0.26, 0.585], ["H", "2i", 0.468, 0.15, 0.0056], ["H", "2i", 0.476, 0.4, 0.0964], ["H", "2i", 0.487, 0.26, 0.431], ["O", "2i", 0.3127, 0.8807, 0.4486], ["O", "2i", 0.4386, 0.5987, 0.8411], ["N", "2i", 0.3405, 0.4656, 0.9179]]}}, "measured": ["Measured at an unlisted temperature: a = 6.493 Å, b = 9.195 Å, c = 10.225 Å, α = 70.60°, β = 85.80° and γ = 83.49° (Meenakshi et al., Zeitschrift für Kristallographie - New Crystal Structures 216, 651, 2001; COD 8101122). The relaxed volume is 8.0% smaller. In the measured cell, the relaxed fractional coordinates put every atom but H within 0.18 Å of its measured place, and every H within 0.30 Å. A measured place of H is often rough, above all where it was found with X-rays, which hardly see H and put it too near the atom that it is bonded to."], "notes_on_the_results": {"notes": ["DFT reaches this structure both by itself and after a learned potential has taken the relaxation's first steps. No distortion of lower symmetry was looked for, except any that an order of spins or orbitals brings, so the crystal may be unstable against one.", "Its volume ends 8% smaller than in the measured structure from which it began. The calculation leaves out thermal and zero-point expansion.", "The strongest bonds, judged by their lengths, form separate C₁₃H₁₅O₂N groups, and the shortest contact between those is H–N at 1.77 Å. Between atoms other than H it is O–N at 2.71 Å.", "No moments survive from a start with parallel spins.", "The band gap is indirect, from the zone-boundary point k = (0.5, 0.5, 0) to the zone-boundary point k = (0.5, 0.5, 0.5). The least direct gap lies at the zone-boundary point k = (0.5, 0.5, 0.5). Here k is in the reciprocal axes of the conventional cell."]}, "run_times": {"relaxation_and_ground_state": ["The learned potential PET-MAD, first guess at the structure, which DFT may not use (62 atoms): 40 s on 4 vCPUs (AMD EPYC).", "r²SCAN+rVV10 single point, 2 runs (62 atoms, 18 k-points, spin-polarised): 7 to 9 s each on 16 vCPUs (AMD EPYC).", "r²SCAN+rVV10 relaxation, 4 runs (62 atoms): from 14 s (12 k-points, 7 steps) to 25 s (18 k-points, 14 steps) on 16 vCPUs (AMD EPYC), summing to 79 s.", "r²SCAN+rVV10 single point with band energies, 3 runs (62 atoms, 24 k-points): from 9 s (bands at 30 k-points) to 19 s (bands at 85 k-points) on 16 vCPUs (AMD EPYC), summing to 44 s.", "Together these used 40 vCPU-minutes."]}}